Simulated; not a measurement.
{"title": "Diffusion of Cu through β-W, as an interstitial", "series": ["Cu in elemental metals, between the sites", "Guests in β-W, between the sites"], "method": "Plane-wave PAW DFT in our DFT code, in a neutral periodic cell of the ideal crystal, of fixed size, at 0 K, with no zero-point energy or spin–orbit coupling. The learned potential PET-OMat-S 1.0 proposed starting structures, and gives none of the values. r²SCAN relaxed them with quicker settings: a 2×2×2 k-mesh, a smearing of 0.2 eV, coarser grids, larger cores for a host's late metals, and plane waves that fade out around 390 eV. r²SCAN's energies are single points at those structures, on a 5×5×5 mesh (interpolated from a coarser one) with that cutoff at 450 eV and a search for lower electronic and magnetic states, and are extrapolated from a smearing of 0.1 eV to none. PBEsol, RPBE and optB86b-vdW gave single points on the coarse mesh, with spin only where r²SCAN has moments and with those structures stretched to each one's own lattice, and take r²SCAN's correction for the mesh.", "search": "The potential found 6 forms and tried 20 paths between them. r²SCAN then made 10 relaxations, screened the saddles that could matter by single points, and made 3 climbing-image elastic bands, from bent starts. No saddle's vibrations were calculated. The search lets the guest push out a host atom that stays near, but adds no other defect to the ideal crystal. This is diffusion through the perfect lattice, while in a real film grain boundaries are often much faster.", "definitions": "The migration barrier is the highest saddle of the lowest path found on which the guest can travel without end, over the defect's lowest form. The highest saddle over the guest's own element is the solution energy plus the barrier. The guest comes from face-centred cubic Cu. A relaxation volume is by how much the defect would swell a free crystal, and directions are on the conventional cell's three axes.", "known_errors": "Against measurements, the main method's activation energies, by the lower of both routes, were 24% off on average (0.28 eV, and at worst 56% too low, for Ni in Zr) for 5 fast diffusers in Ti and Zr. Differences between guests in one host were off by 0.26 eV, which is 26% of their mean size, and 6 of the 6 over 0.3 eV had the right sign. That misses our mark for the values. The barrier wasn't checked apart from the other terms. In tests, a final mesh 1.6 times as dense moved 9 barriers by 0.01 eV on average (0.4% of their size, and 0.03 eV at most), and 21 vacancies' formation energies by 0.03 eV on average (1.4% of their size, and 0.13 eV at most). Cells of twice the size moved 14 barriers by 0.09 eV on average (3.0% of their size, and 0.39 eV at most), and 12 vacancies' formation energies by 0.07 eV on average (2.3% of their size, and 0.29 eV at most). VASP in our DFT code's place moved 7 barriers by 0.01 eV on average (0.3% of their size, and 0.02 eV at most), and 4 vacancies' formation energies by 0.01 eV on average (0.3% of their size, and 0.02 eV at most). The search can miss a lower path or form. Of 53 routes that a test searched again, twice as hard and with other potentials, 4 ended with a saddle or a resting form over 0.1 eV lower, and 2 with one that much higher, by up to 23% of the barrier. ", "host": {"name": "β-W", "structure": "A15 (the β phase)", "space_group": "Pm-3n (223)", "r²SCAN lattice constants, Å": [5.054, 5.054, 5.054], "r²SCAN bulk modulus, GPa": 314, "supercell": "128 sites, at least 14.29 Å from their images"}, "values": {"migration barrier, eV": {"r²SCAN": 0.54, "PBEsol": 0.55, "RPBE": 0.53, "optB86b-vdW": 0.55}, "solution energy, eV": {"r²SCAN": 6.02, "PBEsol": 5.85, "RPBE": 5.79, "optB86b-vdW": 5.75}, "highest saddle over the guest's own element, eV": {"r²SCAN": 6.56, "PBEsol": 6.4, "RPBE": 6.33, "optB86b-vdW": 6.3}, "highest saddle over the guest on a host's site, eV": {"r²SCAN": 5.32, "PBEsol": 5.3, "RPBE": 5.14, "optB86b-vdW": 5.17}, "directions": "That barrier is for travel in all three dimensions.", "agreement": "r²SCAN, PBEsol, RPBE and optB86b-vdW put the migration barrier from 0.53 to 0.55 eV, a spread of 4% of r²SCAN's value."}, "rates": {"about": "Each is log₁₀ of a rate in s⁻¹, as ν exp(−E/kT) with that functional's energy. ν is 2.6 THz, the frequency in a sine-shaped well of the limiting hop's r²SCAN height, length and mass. That leaves out the entropy and the number of equivalent hops, which can add two or more decades, and an error of 0.1 eV is 0.75 decades at 400 °C.", "one interstitial's passages over the highest saddle": {"100 °C": {"r²SCAN": 5.1, "PBEsol": 5.0, "RPBE": 5.2, "optB86b-vdW": 5.0}, "400 °C": {"r²SCAN": 8.4, "PBEsol": 8.3, "RPBE": 8.4, "optB86b-vdW": 8.3}, "800 °C": {"r²SCAN": 9.9, "PBEsol": 9.8, "RPBE": 9.9, "optB86b-vdW": 9.9}}}, "the lowest form, in r²SCAN": {"form": "The guest lies off the sites, 1.78 Å from the nearest.", "guest's nearest atoms' distances, Å": {"W": [2.23, 2.23, 2.23, 2.35, 2.35]}, "guest's Bader charge, e": -0.8, "guest's Bader volume, Å³": 11.6, "guest's moment, μB": 0.0, "relaxation volume, Å³": 15.9, "atoms around the guest (x y z from it, Å)": "W -0.01 1.57 -1.58; W 1.57 -0.01 1.58; W -1.58 -1.58 0.00; W 1.35 -1.36 -1.36; W -1.36 1.35 1.36; W 1.25 2.52 1.28; W 2.52 1.25 -1.28; W -2.53 1.27 -1.26; W -1.27 -1.29 -2.52; W 1.28 -2.54 1.26; W -1.28 -1.27 2.53"}, "the highest saddle, in r²SCAN": {"on a hop in which": "the guest moves 2.51 Å", "guest's nearest atoms' distances, Å": {"W": [2.13, 2.26, 2.33, 2.33, 2.62]}, "guest's Bader charge, e": -0.71, "guest's Bader volume, Å³": 11.4, "guest's moment, μB": 0.0, "relaxation volume, Å³": 16.3, "atoms around the guest (x y z from it, Å)": "W -0.35 0.00 -2.10; W -1.65 0.00 1.55; W 1.14 1.33 1.53; W 1.14 -1.33 1.53; W 2.29 0.00 -1.28; W -1.50 2.48 0.03; W -1.50 -2.48 0.03; W 1.00 -2.47 -1.23; W 1.00 2.47 -1.23; W -2.77 0.00 -1.24"}, "path": {"about": "Energies here are r²SCAN's with the quicker settings, over form A, which is the lowest with the final ones. These hops can be repeated without end, and each round advances the guest by 2.53 Å along [0 1 0] on average.", "forms": {"A": {"energy, eV": 0.0, "form": "The guest lies off the sites, 1.78 Å from the nearest."}}, "hops": [{"from": "A", "to": "A", "in which": "the guest moves 2.51 Å", "top, eV": 0.56}]}, "run_times": ["r²SCAN relaxation of the perfect supercell, in our DFT code (128 atoms): 149 s on 16 vCPUs (AMD EPYC).", "r²SCAN single points at the full cutoff, on the fine mesh with a search for lower electronic states, and on the coarse mesh, in our DFT code, 4 runs (128 to 129 atoms): 1,072 to 2,017 s each on 16 vCPUs (AMD EPYC, Intel Xeon).", "single points in PBEsol, RPBE, optB86b-vdW, in our DFT code, 2 runs (128 to 129 atoms): 197 to 1,237 s each on 8 vCPUs (AMD EPYC).", "relaxations of a reference crystal or molecule in each functional, in our DFT code, 6 runs (1 to 8 atoms): 5 to 18 s each on 8 vCPUs (AMD EPYC).", "a search for forms and paths with the learned potential PET-OMat-S 1.0, which only proposes structures (129 atoms): 460 s on 8 vCPUs (AMD EPYC).", "a stretch of the search for the lowest path, which is many r²SCAN relaxations and elastic bands, in our DFT code, 2 runs (129 atoms): 1,951 to 3,060 s each on 16 vCPUs (AMD EPYC)."]}